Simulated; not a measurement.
{"material": "amorphous Sc₀.₆Ca₀.₄O₁.₃ on GaN", "family": "amorphous insulators on GaN and silicon carbide", "design": {"channel": "GaN", "host": "Sc", "guest": "Ca", "share": 0.4, "nitrogen": 0}, "what": "one periodic stack of partly crystallised Sc₀.₆Ca₀.₄O₁.₃ and GaN(0001), with two interfaces", "formula": "Ca20Ga120Sc30H18N120O74", "method": "Quenched from the melt with the learned potential PET-MAD, and partly relaxed in r²SCAN with the channel's inner planes held. The barriers use this stack's line-up, HSE06 edges for the channel, and dielectric-dependent PBE0 edges for the vibrating glass. The channel is two mirrored halves, whose backs are capped with hydrogen and face each other across a gap.", "check_against_measurements": {"summary": "Barriers for holes were compared with 18 photoemission values from three groups, mostly of simple oxides on GaN. A change of insulator within one group's values was 0.63 eV off, against 1.03 eV for predicting no change, but among the metal oxides alone it was hardly better than predicting no change. Barriers for electrons failed the same check (1.6 eV off, no better than no change), and oxynitrides, the interface's own dipole and the other properties are unchecked.", "properties": {"barrier for holes": {"bar": "missed, with an error in a change of 0.63 eV, where 0.5 was allowed and predicting no change gives 1.03", "least_change_taken_as_resolved": "0.65 eV"}}, "failed": {"barrier for electrons": "an error in a change of 1.63 eV, against a bar of 0.50 and 1.60 for predicting no change"}}, "known_limit": "Against 12 measured cases on GaN and SiC, ten of this method's conduction edges were within about 0.8 eV, as often high as low. MgO's was about 3 eV too low, and that of an oxide of Al and Ti 1.5 eV too high. So a change in the barrier for electrons between insulators was no better than predicting none.", "caveats": ["By our own rule, a cell is partly crystallised if its cations' strongest Bragg peak is over half a perfect crystal's. Glassy ones have 0.15 to 0.4 of it, and some lie between.", "The hybrid's gaps of these glasses can miss those of real films by about 2 eV either way. Silica's is 9.9 eV against a measured 8.9 (Afanas'ev and Stesmans, 2000), and MgO's barriers on GaN are 2.3 eV for holes and 0.1 for electrons, against a measured 1.2 and 2.8 (Supardan and colleagues, 2019)."], "quench_ps": 13.8, "partly_crystallised": true, "strongest_bragg_peak_of_the_cations": 0.503, "barriers_ev": {"electrons": 1.914, "holes": 0.585}, "r2scan_gap_at_one_k_point_ev": 1.787, "largest_force_left_ev_angstrom": 0.054, "structure_from_learned_potential": {"lattice_angstrom": [[9.567, 5.524, 0.0], [-9.567, 5.524, 0.0], [0.0, 0.0, 51.526]], "sites_fractional": [["Ga", 0.0024, 0.4984, 0.5429], ["Ga", 0.1688, 0.8338, 0.5447], ["Ga", 0.0039, 0.9997, 0.5471], ["Ga", 0.1696, 0.3325, 0.5461], ["Ga", 0.3343, 0.6636, 0.5425], ["Ga", 0.3365, 0.1671, 0.5449], ["Ga", 0.5045, 0.5017, 0.544], ["Ga", 0.6751, 0.8352, 0.5433], ["Ga", 0.505, 0.0045, 0.5435], ["Ga", 0.6708, 0.3342, 0.5433], ["Ga", 0.8387, 0.6688, 0.5445], ["Ga", 0.8369, 0.1664, 0.5446], ["N", 0.1681, 0.6673, 0.5315], ["N", 0.3353, 0.9999, 0.5322], ["N", 0.1683, 0.1654, 0.5332], ["N", 0.3356, 0.4966, 0.5319], ["N", 0.5048, 0.8343, 0.5325], ["N", 0.5031, 0.3338, 0.532], ["N", 0.6715, 0.6671, 0.5317], ["N", 0.8405, 0.0026, 0.5323], ["N", 0.6727, 0.169, 0.5315], ["N", 0.8368, 0.502, 0.5318], ["N", 0.0033, 0.8356, 0.5325], ["N", 0.0034, 0.332, 0.5321], ["Ga", 0.1666, 0.6672, 0.4938], ["Ga", 0.3332, 0.9999, 0.4942], ["Ga", 0.1663, 0.1661, 0.4949], ["Ga", 0.3331, 0.4984, 0.4941], ["Ga", 0.5008, 0.8335, 0.4941], ["Ga", 0.4999, 0.3331, 0.4941], ["Ga", 0.6674, 0.6665, 0.4939], ["Ga", 0.8351, 0.001, 0.4943], ["Ga", 0.6677, 0.1671, 0.4938], ["Ga", 0.8337, 0.5006, 0.4939], ["Ga", 0.0004, 0.8343, 0.4945], ["Ga", 0.0007, 0.3328, 0.4942], ["N", 0.0, 0.5, 0.4817], ["N", 0.1667, 0.8333, 0.4817], ["N", 0.0, 0.0, 0.4817], ["N", 0.1667, 0.3333, 0.4817], ["N", 0.3333, 0.6667, 0.4817], ["N", 0.3333, 0.1667, 0.4817], ["N", 0.5, 0.5, 0.4817], ["N", 0.6667, 0.8333, 0.4817], ["N", 0.5, 0.0, 0.4817], ["N", 0.6667, 0.3333, 0.4817], ["N", 0.8333, 0.6667, 0.4817], ["N", 0.8333, 0.1667, 0.4817], ["Ga", 0.0, 0.5, 0.4437], ["Ga", 0.1667, 0.8333, 0.4437], ["Ga", 0.0, 0.0, 0.4437], ["Ga", 0.1667, 0.3333, 0.4437], ["Ga", 0.3333, 0.6667, 0.4437], ["Ga", 0.3333, 0.1667, 0.4437], ["Ga", 0.5, 0.5, 0.4437], ["Ga", 0.6667, 0.8333, 0.4437], ["Ga", 0.5, 0.0, 0.4437], ["Ga", 0.6667, 0.3333, 0.4437], ["Ga", 0.8333, 0.6667, 0.4437], ["Ga", 0.8333, 0.1667, 0.4437], ["N", 0.1667, 0.6667, 0.4313], ["N", 0.3333, 1.0, 0.4313], ["N", 0.1667, 0.1667, 0.4313], ["N", 0.3333, 0.5, 0.4313], ["N", 0.5, 0.8333, 0.4313], ["N", 0.5, 0.3333, 0.4313], ["N", 0.6667, 0.6667, 0.4313], ["N", 0.8333, 1.0, 0.4313], ["N", 0.6667, 0.1667, 0.4313], ["N", 0.8333, 0.5, 0.4313], ["N", 0.0, 0.8333, 0.4313], ["N", 1.0, 0.3333, 0.4313], ["Ga", 0.1667, 0.6667, 0.3933], ["Ga", 0.3333, 1.0, 0.3933], ["Ga", 0.1667, 0.1667, 0.3933], ["Ga", 0.3333, 0.5, 0.3933], ["Ga", 0.5, 0.8333, 0.3933], ["Ga", 0.5, 0.3333, 0.3933], ["Ga", 0.6667, 0.6667, 0.3933], ["Ga", 0.8333, 1.0, 0.3933], ["Ga", 0.6667, 0.1667, 0.3933], ["Ga", 0.8333, 0.5, 0.3933], ["Ga", 0.0, 0.8333, 0.3933], ["Ga", 1.0, 0.3333, 0.3933], ["N", 0.0, 0.5, 0.3809], ["N", 0.1667, 0.8333, 0.3809], ["N", 0.0, 0.0, 0.3809], ["N", 0.1667, 0.3333, 0.3809], ["N", 0.3333, 0.6667, 0.3809], ["N", 0.3333, 0.1667, 0.3809], ["N", 0.5, 0.5, 0.3809], ["N", 0.6667, 0.8333, 0.3809], ["N", 0.5, 0.0, 0.3809], ["N", 0.6667, 0.3333, 0.3809], ["N", 0.8333, 0.6667, 0.3809], ["N", 0.8333, 0.1667, 0.3809], ["Ga", 0.0, 0.5, 0.3429], ["Ga", 0.1667, 0.8333, 0.3429], ["Ga", 0.0, 0.0, 0.3429], ["Ga", 0.1667, 0.3333, 0.3429], ["Ga", 0.3333, 0.6667, 0.3429], ["Ga", 0.3333, 0.1667, 0.3429], ["Ga", 0.5, 0.5, 0.3429], ["Ga", 0.6667, 0.8333, 0.3429], ["Ga", 0.5, 0.0, 0.3429], ["Ga", 0.6667, 0.3333, 0.3429], ["Ga", 0.8333, 0.6667, 0.3429], ["Ga", 0.8333, 0.1667, 0.3429], ["N", 0.1667, 0.6667, 0.3305], ["N", 0.3333, 1.0, 0.3305], ["N", 0.1667, 0.1667, 0.3305], ["N", 0.3333, 0.5, 0.3305], ["N", 0.5, 0.8333, 0.3305], ["N", 0.5, 0.3333, 0.3305], ["N", 0.6667, 0.6667, 0.3305], ["N", 0.8333, 1.0, 0.3305], ["N", 0.6667, 0.1667, 0.3305], ["N", 0.8333, 0.5, 0.3305], ["N", 0.0, 0.8333, 0.3305], ["N", 1.0, 0.3333, 0.3305], ["H", 0.3333, 1.0, 0.3107], ["H", 0.1667, 0.1667, 0.3107], ["H", 0.3333, 0.5, 0.3107], ["H", 0.5, 0.8333, 0.3107], ["H", 0.6667, 0.6667, 0.3107], ["H", 0.6667, 0.1667, 0.3107], ["H", 0.8333, 0.5, 0.3107], ["H", 0.0, 0.8333, 0.3107], ["H", 1.0, 0.3333, 0.3107], ["Ga", 0.0031, 0.5019, 0.0003], ["Ga", 0.1639, 0.8322, 0.0009], ["Ga", 0.9998, 0.002, 0.9981], ["Ga", 0.167, 0.3346, 0.0001], ["Ga", 0.3324, 0.6686, 0.9999], ["Ga", 0.332, 0.1665, 0.0007], ["Ga", 0.5002, 0.5066, 0.0028], ["Ga", 0.6672, 0.8362, 0.9989], ["Ga", 0.5007, 0.0024, 0.9993], ["Ga", 0.6656, 0.3317, 0.0004], ["Ga", 0.8334, 0.6717, 0.0001], ["Ga", 0.8343, 0.1684, 0.9985], ["N", 0.1671, 0.6685, 0.013], ["N", 0.3328, 0.0001, 0.0123], ["N", 0.1658, 0.1672, 0.0122], ["N", 0.3308, 0.502, 0.0131], ["N", 0.5001, 0.8354, 0.0119], ["N", 0.4991, 0.3354, 0.0125], ["N", 0.6683, 0.6717, 0.0131], ["N", 0.8341, 0.0022, 0.0114], ["N", 0.6676, 0.1666, 0.0122], ["N", 0.8335, 0.502, 0.0115], ["N", 0.0002, 0.837, 0.0124], ["N", 0.9998, 0.3336, 0.0124], ["Ga", 0.167, 0.6669, 0.0506], ["Ga", 0.3338, 0.9999, 0.0504], ["Ga", 0.1659, 0.1662, 0.0502], ["Ga", 0.3322, 0.5001, 0.0508], ["Ga", 0.5003, 0.8337, 0.05], ["Ga", 0.4999, 0.3332, 0.0506], ["Ga", 0.6675, 0.6682, 0.0507], ["Ga", 0.8335, 0.0004, 0.0496], ["Ga", 0.6673, 0.1665, 0.0502], ["Ga", 0.8336, 0.5007, 0.05], ["Ga", 0.0, 0.8344, 0.0503], ["Ga", 0.9997, 0.3331, 0.0502], ["N", 0.0, 0.5, 0.0628], ["N", 0.1667, 0.8333, 0.0628], ["N", 0.0, 0.0, 0.0628], ["N", 0.1667, 0.3333, 0.0628], ["N", 0.3333, 0.6667, 0.0628], ["N", 0.3333, 0.1667, 0.0628], ["N", 0.5, 0.5, 0.0628], ["N", 0.6667, 0.8333, 0.0628], ["N", 0.5, 0.0, 0.0628], ["N", 0.6667, 0.3333, 0.0628], ["N", 0.8333, 0.6667, 0.0628], ["N", 0.8333, 0.1667, 0.0628], ["Ga", 0.0, 0.5, 0.1008], ["Ga", 0.1667, 0.8333, 0.1008], ["Ga", 0.0, 0.0, 0.1008], ["Ga", 0.1667, 0.3333, 0.1008], ["Ga", 0.3333, 0.6667, 0.1008], ["Ga", 0.3333, 0.1667, 0.1008], ["Ga", 0.5, 0.5, 0.1008], ["Ga", 0.6667, 0.8333, 0.1008], ["Ga", 0.5, 0.0, 0.1008], ["Ga", 0.6667, 0.3333, 0.1008], ["Ga", 0.8333, 0.6667, 0.1008], ["Ga", 0.8333, 0.1667, 0.1008], ["N", 0.1667, 0.6667, 0.1132], ["N", 0.3333, 1.0, 0.1132], ["N", 0.1667, 0.1667, 0.1132], ["N", 0.3333, 0.5, 0.1132], ["N", 0.5, 0.8333, 0.1132], ["N", 0.5, 0.3333, 0.1132], ["N", 0.6667, 0.6667, 0.1132], ["N", 0.8333, 1.0, 0.1132], ["N", 0.6667, 0.1667, 0.1132], ["N", 0.8333, 0.5, 0.1132], ["N", 0.0, 0.8333, 0.1132], ["N", 1.0, 0.3333, 0.1132], ["Ga", 0.1667, 0.6667, 0.1512], ["Ga", 0.3333, 1.0, 0.1512], ["Ga", 0.1667, 0.1667, 0.1512], ["Ga", 0.3333, 0.5, 0.1512], ["Ga", 0.5, 0.8333, 0.1512], ["Ga", 0.5, 0.3333, 0.1512], ["Ga", 0.6667, 0.6667, 0.1512], ["Ga", 0.8333, 1.0, 0.1512], ["Ga", 0.6667, 0.1667, 0.1512], ["Ga", 0.8333, 0.5, 0.1512], ["Ga", 0.0, 0.8333, 0.1512], ["Ga", 1.0, 0.3333, 0.1512], ["N", 0.0, 0.5, 0.1636], ["N", 0.1667, 0.8333, 0.1636], ["N", 0.0, 0.0, 0.1636], ["N", 0.1667, 0.3333, 0.1636], ["N", 0.3333, 0.6667, 0.1636], ["N", 0.3333, 0.1667, 0.1636], ["N", 0.5, 0.5, 0.1636], ["N", 0.6667, 0.8333, 0.1636], ["N", 0.5, 0.0, 0.1636], ["N", 0.6667, 0.3333, 0.1636], ["N", 0.8333, 0.6667, 0.1636], ["N", 0.8333, 0.1667, 0.1636], ["Ga", 0.0, 0.5, 0.2016], ["Ga", 0.1667, 0.8333, 0.2016], ["Ga", 0.0, 0.0, 0.2016], ["Ga", 0.1667, 0.3333, 0.2016], ["Ga", 0.3333, 0.6667, 0.2016], ["Ga", 0.3333, 0.1667, 0.2016], ["Ga", 0.5, 0.5, 0.2016], ["Ga", 0.6667, 0.8333, 0.2016], ["Ga", 0.5, 0.0, 0.2016], ["Ga", 0.6667, 0.3333, 0.2016], ["Ga", 0.8333, 0.6667, 0.2016], ["Ga", 0.8333, 0.1667, 0.2016], ["N", 0.1667, 0.6667, 0.214], ["N", 0.3333, 1.0, 0.214], ["N", 0.1667, 0.1667, 0.214], ["N", 0.3333, 0.5, 0.214], ["N", 0.5, 0.8333, 0.214], ["N", 0.5, 0.3333, 0.214], ["N", 0.6667, 0.6667, 0.214], ["N", 0.8333, 1.0, 0.214], ["N", 0.6667, 0.1667, 0.214], ["N", 0.8333, 0.5, 0.214], ["N", 0.0, 0.8333, 0.214], ["N", 1.0, 0.3333, 0.214], ["H", 0.3333, 1.0, 0.2338], ["H", 0.1667, 0.1667, 0.2338], ["H", 0.3333, 0.5, 0.2338], ["H", 0.5, 0.8333, 0.2338], ["H", 0.6667, 0.6667, 0.2338], ["H", 0.6667, 0.1667, 0.2338], ["H", 0.8333, 0.5, 0.2338], ["H", 0.0, 0.8333, 0.2338], ["H", 1.0, 0.3333, 0.2338], ["O", 0.0936, 0.471, 0.7578], ["O", 0.5467, 0.6917, 0.6265], ["O", 0.3293, 0.7893, 0.6248], ["Ca", 0.3135, 0.8197, 0.7101], ["O", 0.0689, 0.6912, 0.7276], ["Sc", 0.384, 0.5326, 0.7005], ["O", 0.1736, 0.3369, 0.964], ["O", 0.68, 0.3394, 0.5796], ["O", 0.4938, 0.0042, 0.9632], ["O", 0.7806, 0.5173, 0.751], ["Ca", 0.1804, 0.1659, 0.6093], ["O", 0.8708, 0.3605, 0.9182], ["O", 0.9894, 0.6732, 0.8595], ["Sc", 0.4994, 0.3587, 0.9499], ["O", 0.1393, 0.7806, 0.673], ["Ca", 0.0649, 0.3201, 0.6626], ["O", 0.0266, 0.4892, 0.6737], ["O", 0.1621, 0.3297, 0.5819], ["O", 0.5222, 0.0227, 0.5789], ["O", 0.3298, 0.4614, 0.8764], ["O", 0.6914, 0.5207, 0.6257], ["O", 0.6412, 0.4964, 0.925], ["O", 0.8452, 0.6685, 0.5811], ["Ca", 0.5062, 0.6298, 0.8259], ["O", 0.018, 0.5068, 0.9646], ["O", 0.1563, 0.8241, 0.9643], ["O", 0.697, 0.8377, 0.5793], ["Sc", 0.9278, 0.5137, 0.886], ["Ca", 0.3466, 0.5079, 0.6081], ["Sc", 0.1391, 0.3787, 0.8886], ["Ca", 0.0818, 0.4876, 0.7154], ["Sc", 0.0027, 0.3288, 0.6029], ["O", 0.0006, 0.9889, 0.5835], ["Sc", 0.8688, 0.9922, 0.669], ["O", 0.6077, 0.6666, 0.8687], ["Ca", 0.1507, 0.6431, 0.8377], ["O", 0.3236, 0.6546, 0.578], ["O", 0.835, 0.8145, 0.9183], ["Sc", 0.4989, 0.8256, 0.6537], ["Sc", 0.4444, 0.6745, 0.8808], ["O", 0.1637, 0.8254, 0.581], ["Sc", 0.5095, 0.3359, 0.5996], ["O", 0.173, 0.0038, 0.9237], ["O", 0.4327, 0.5942, 0.7846], ["Sc", 0.6825, 0.6759, 0.6589], ["Sc", 0.9988, 0.8356, 0.9391], ["Ca", 0.3478, 0.9978, 0.6054], ["Ca", 0.6762, 0.1755, 0.9358], ["Ca", 0.8391, 0.01, 0.9336], ["O", 0.3288, 0.8373, 0.924], ["Sc", 0.3132, 0.9811, 0.9448], ["O", 0.8363, 0.3383, 0.6224], ["O", 0.6565, 0.3442, 0.6781], ["O", 0.6684, 0.8363, 0.6727], ["Ca", 0.2014, 0.1623, 0.7073], ["O", 0.7412, 0.4737, 0.8732], ["O", 0.3281, 0.6653, 0.9639], ["Ca", 0.8534, 0.5107, 0.6591], ["O", 0.0442, 0.4481, 0.8667], ["O", 0.8406, 0.8356, 0.627], ["O", 0.1778, 0.5064, 0.9205], ["Ca", 0.5302, 0.4455, 0.8859], ["O", 0.6633, 0.8356, 0.963], ["O", 0.6493, 0.3222, 0.9646], ["Ca", 0.831, 0.5034, 0.9444], ["O", 0.6651, 0.006, 0.6251], ["O", 0.3288, 0.6407, 0.7258], ["O", 0.0035, 0.6688, 0.9192], ["Ca", 0.6649, 0.486, 0.7122], ["Sc", 0.1701, 0.6597, 0.5983], ["Sc", 0.6698, 0.6798, 0.9407], ["O", 0.172, 0.9745, 0.6298], ["O", 0.3767, 0.7104, 0.849], ["Sc", 0.0135, 0.8333, 0.6089], ["O", 0.8341, 0.6888, 0.9644], ["Sc", 0.4953, 0.3353, 0.657], ["O", 0.6545, 0.5623, 0.813], ["O", 0.4537, 0.965, 0.672], ["O", 0.8616, 0.1538, 0.6782], ["Sc", 0.2808, 0.9922, 0.6678], ["O", 0.009, 0.6522, 0.6226], ["O", 0.3514, 0.3408, 0.9248], ["O", 0.9997, 0.492, 0.5793], ["O", 0.0097, 0.0068, 0.9621], ["O", 0.5316, 0.1988, 0.6255], ["O", 0.8443, 0.1804, 0.9626], ["Sc", 0.0033, 0.3401, 0.9424], ["Sc", 0.3041, 0.526, 0.757], ["Sc", 0.6814, 0.6723, 0.6014], ["O", 0.4932, 0.6678, 0.9221], ["Sc", 0.5031, 0.8448, 0.9406], ["O", 0.0431, 0.2129, 0.9168], ["Ca", 0.5097, 0.833, 0.596], ["O", 0.3494, 0.1764, 0.5806], ["O", 0.9993, 0.9774, 0.6921], ["Sc", 0.1652, 0.6678, 0.9391], ["Sc", 0.84, 0.0002, 0.6051], ["O", 0.5002, 0.52, 0.9667], ["O", 0.5265, 0.5128, 0.6767], ["Sc", 0.1761, 0.6454, 0.6541], ["O", 0.005, 0.6047, 0.8006], ["Ca", 0.6717, 0.1593, 0.665], ["Ca", 0.6058, 0.5397, 0.7722], ["Sc", 0.9793, 0.5735, 0.7635], ["Sc", 0.6739, 0.1708, 0.6036], ["O", 0.3271, 0.1896, 0.6722], ["Ca", 0.8301, 0.7236, 0.878], ["O", 0.1491, 0.4924, 0.6245], ["O", 0.2349, 0.9744, 0.7068], ["Sc", 0.842, 0.5003, 0.6011], ["O", 0.3372, 0.1658, 0.9641], ["O", 0.448, 0.4721, 0.7336], ["O", 0.1967, 0.3672, 0.6989], ["O", 0.3823, 0.346, 0.6253], ["O", 0.8374, 0.1616, 0.5812], ["O", 0.8251, 0.6685, 0.6833], ["Ca", 0.8207, 0.5369, 0.8283], ["O", 0.5226, 0.511, 0.5801], ["Sc", 0.0263, 0.8028, 0.7012], ["Sc", 0.1745, 0.1717, 0.9394], ["Sc", 0.3358, 0.508, 0.9424], ["O", 0.3451, 0.6648, 0.6729], ["O", 0.6418, 0.983, 0.9181], ["O", 0.9872, 0.1628, 0.6267]]}, "structure_after_r2scan": {"lattice_angstrom": [[9.567, 5.524, 0.0], [-9.567, 5.524, 0.0], [0.0, 0.0, 51.526]], "sites_fractional": [["Ga", 0.9998, 0.4974, 0.543], ["Ga", 0.1661, 0.8325, 0.545], ["Ga", 0.0011, 0.9979, 0.5471], ["Ga", 0.1671, 0.3312, 0.546], ["Ga", 0.3318, 0.6624, 0.5429], ["Ga", 0.334, 0.1657, 0.545], ["Ga", 0.5021, 0.5004, 0.5442], ["Ga", 0.6722, 0.8338, 0.5437], ["Ga", 0.5021, 0.0029, 0.5439], ["Ga", 0.668, 0.3328, 0.5435], ["Ga", 0.8361, 0.6677, 0.5449], ["Ga", 0.834, 0.1649, 0.5446], ["N", 0.1659, 0.6664, 0.5317], ["N", 0.3328, 0.9986, 0.5323], ["N", 0.166, 0.1641, 0.5332], ["N", 0.3337, 0.4961, 0.532], ["N", 0.5024, 0.8331, 0.5326], ["N", 0.5007, 0.3327, 0.5321], ["N", 0.6693, 0.6661, 0.5319], ["N", 0.8378, 0.0009, 0.5323], ["N", 0.6698, 0.1676, 0.5316], ["N", 0.8342, 0.5009, 0.5319], ["N", 0.0009, 0.834, 0.5326], ["N", 0.001, 0.3311, 0.5321], ["Ga", 0.1664, 0.6672, 0.494], ["Ga", 0.3329, 0.9999, 0.4944], ["Ga", 0.1661, 0.1661, 0.495], ["Ga", 0.333, 0.4986, 0.4942], ["Ga", 0.5006, 0.8336, 0.4943], ["Ga", 0.4997, 0.3331, 0.4943], ["Ga", 0.6672, 0.6664, 0.4941], ["Ga", 0.8349, 0.0006, 0.4945], ["Ga", 0.6675, 0.167, 0.494], ["Ga", 0.8334, 0.5006, 0.4941], ["Ga", 0.0002, 0.834, 0.4947], ["Ga", 0.0005, 0.3327, 0.4943], ["N", 0.0, 0.5, 0.4817], ["N", 0.1667, 0.8333, 0.4817], ["N", 0.0, 0.0, 0.4817], ["N", 0.1667, 0.3333, 0.4817], ["N", 0.3333, 0.6667, 0.4817], ["N", 0.3333, 0.1667, 0.4817], ["N", 0.5, 0.5, 0.4817], ["N", 0.6667, 0.8333, 0.4817], ["N", 0.5, 0.0, 0.4817], ["N", 0.6667, 0.3333, 0.4817], ["N", 0.8333, 0.6667, 0.4817], ["N", 0.8333, 0.1667, 0.4817], ["Ga", 0.0, 0.5, 0.4437], ["Ga", 0.1667, 0.8333, 0.4437], ["Ga", 0.0, 0.0, 0.4437], ["Ga", 0.1667, 0.3333, 0.4437], ["Ga", 0.3333, 0.6667, 0.4437], ["Ga", 0.3333, 0.1667, 0.4437], ["Ga", 0.5, 0.5, 0.4437], ["Ga", 0.6667, 0.8333, 0.4437], ["Ga", 0.5, 0.0, 0.4437], ["Ga", 0.6667, 0.3333, 0.4437], ["Ga", 0.8333, 0.6667, 0.4437], ["Ga", 0.8333, 0.1667, 0.4437], ["N", 0.1667, 0.6667, 0.4313], ["N", 0.3333, 1.0, 0.4313], ["N", 0.1667, 0.1667, 0.4313], ["N", 0.3333, 0.5, 0.4313], ["N", 0.5, 0.8333, 0.4313], ["N", 0.5, 0.3333, 0.4313], ["N", 0.6667, 0.6667, 0.4313], ["N", 0.8333, 1.0, 0.4313], ["N", 0.6667, 0.1667, 0.4313], ["N", 0.8333, 0.5, 0.4313], ["N", 0.0, 0.8333, 0.4313], ["N", 1.0, 0.3333, 0.4313], ["Ga", 0.1667, 0.6667, 0.3933], ["Ga", 0.3333, 1.0, 0.3933], ["Ga", 0.1667, 0.1667, 0.3933], ["Ga", 0.3333, 0.5, 0.3933], ["Ga", 0.5, 0.8333, 0.3933], ["Ga", 0.5, 0.3333, 0.3933], ["Ga", 0.6667, 0.6667, 0.3933], ["Ga", 0.8333, 1.0, 0.3933], ["Ga", 0.6667, 0.1667, 0.3933], ["Ga", 0.8333, 0.5, 0.3933], ["Ga", 0.0, 0.8333, 0.3933], ["Ga", 1.0, 0.3333, 0.3933], ["N", 0.0, 0.5, 0.3809], ["N", 0.1667, 0.8333, 0.3809], ["N", 0.0, 0.0, 0.3809], ["N", 0.1667, 0.3333, 0.3809], ["N", 0.3333, 0.6667, 0.3809], ["N", 0.3333, 0.1667, 0.3809], ["N", 0.5, 0.5, 0.3809], ["N", 0.6667, 0.8333, 0.3809], ["N", 0.5, 0.0, 0.3809], ["N", 0.6667, 0.3333, 0.3809], ["N", 0.8333, 0.6667, 0.3809], ["N", 0.8333, 0.1667, 0.3809], ["Ga", 0.0, 0.5, 0.3429], ["Ga", 0.1667, 0.8333, 0.3429], ["Ga", 0.0, 0.0, 0.3429], ["Ga", 0.1667, 0.3333, 0.3429], ["Ga", 0.3333, 0.6667, 0.3429], ["Ga", 0.3333, 0.1667, 0.3429], ["Ga", 0.5, 0.5, 0.3429], ["Ga", 0.6667, 0.8333, 0.3429], ["Ga", 0.5, 0.0, 0.3429], ["Ga", 0.6667, 0.3333, 0.3429], ["Ga", 0.8333, 0.6667, 0.3429], ["Ga", 0.8333, 0.1667, 0.3429], ["N", 0.1667, 0.6667, 0.3305], ["N", 0.3333, 1.0, 0.3305], ["N", 0.1667, 0.1667, 0.3305], ["N", 0.3333, 0.5, 0.3305], ["N", 0.5, 0.8333, 0.3305], ["N", 0.5, 0.3333, 0.3305], ["N", 0.6667, 0.6667, 0.3305], ["N", 0.8333, 1.0, 0.3305], ["N", 0.6667, 0.1667, 0.3305], ["N", 0.8333, 0.5, 0.3305], ["N", 0.0, 0.8333, 0.3305], ["N", 1.0, 0.3333, 0.3305], ["H", 0.3333, 1.0, 0.3107], ["H", 0.1667, 0.1667, 0.3107], ["H", 0.3333, 0.5, 0.3107], ["H", 0.5, 0.8333, 0.3107], ["H", 0.6667, 0.6667, 0.3107], ["H", 0.6667, 0.1667, 0.3107], ["H", 0.8333, 0.5, 0.3107], ["H", 0.0, 0.8333, 0.3107], ["H", 1.0, 0.3333, 0.3107], ["Ga", 0.0017, 0.5006, 0.0004], ["Ga", 0.1622, 0.8307, 0.0008], ["Ga", 0.9984, 0.0005, 0.9981], ["Ga", 0.1655, 0.3333, 0.0001], ["Ga", 0.3309, 0.6671, 0.9997], ["Ga", 0.3303, 0.1648, 0.0007], ["Ga", 0.4985, 0.5052, 0.0027], ["Ga", 0.6655, 0.8348, 0.9989], ["Ga", 0.499, 0.0008, 0.9994], ["Ga", 0.6638, 0.3303, 0.0006], ["Ga", 0.8318, 0.6706, 0.0001], ["Ga", 0.8328, 0.1668, 0.9988], ["N", 0.1659, 0.6674, 0.0129], ["N", 0.3311, 0.9986, 0.0123], ["N", 0.1644, 0.1659, 0.0122], ["N", 0.3295, 0.5009, 0.0131], ["N", 0.4986, 0.8339, 0.0119], ["N", 0.4975, 0.3341, 0.0125], ["N", 0.6667, 0.6705, 0.013], ["N", 0.8329, 0.0006, 0.0115], ["N", 0.6661, 0.1653, 0.0123], ["N", 0.8322, 0.501, 0.0116], ["N", 0.9988, 0.8356, 0.0124], ["N", 0.9986, 0.3325, 0.0124], ["Ga", 0.1669, 0.6668, 0.0505], ["Ga", 0.3334, 0.9997, 0.0503], ["Ga", 0.1658, 0.1662, 0.0501], ["Ga", 0.332, 0.5001, 0.0507], ["Ga", 0.5001, 0.8335, 0.0499], ["Ga", 0.4996, 0.3331, 0.0505], ["Ga", 0.6674, 0.6682, 0.0506], ["Ga", 0.8335, 0.0002, 0.0496], ["Ga", 0.6669, 0.166, 0.0501], ["Ga", 0.8334, 0.5005, 0.05], ["Ga", 0.9999, 0.8343, 0.0502], ["Ga", 0.9996, 0.3328, 0.0501], ["N", 0.0, 0.5, 0.0628], ["N", 0.1667, 0.8333, 0.0628], ["N", 0.0, 0.0, 0.0628], ["N", 0.1667, 0.3333, 0.0628], ["N", 0.3333, 0.6667, 0.0628], ["N", 0.3333, 0.1667, 0.0628], ["N", 0.5, 0.5, 0.0628], ["N", 0.6667, 0.8333, 0.0628], ["N", 0.5, 0.0, 0.0628], ["N", 0.6667, 0.3333, 0.0628], ["N", 0.8333, 0.6667, 0.0628], ["N", 0.8333, 0.1667, 0.0628], ["Ga", 0.0, 0.5, 0.1008], ["Ga", 0.1667, 0.8333, 0.1008], ["Ga", 0.0, 0.0, 0.1008], ["Ga", 0.1667, 0.3333, 0.1008], ["Ga", 0.3333, 0.6667, 0.1008], ["Ga", 0.3333, 0.1667, 0.1008], ["Ga", 0.5, 0.5, 0.1008], ["Ga", 0.6667, 0.8333, 0.1008], ["Ga", 0.5, 0.0, 0.1008], ["Ga", 0.6667, 0.3333, 0.1008], ["Ga", 0.8333, 0.6667, 0.1008], ["Ga", 0.8333, 0.1667, 0.1008], ["N", 0.1667, 0.6667, 0.1132], ["N", 0.3333, 1.0, 0.1132], ["N", 0.1667, 0.1667, 0.1132], ["N", 0.3333, 0.5, 0.1132], ["N", 0.5, 0.8333, 0.1132], ["N", 0.5, 0.3333, 0.1132], ["N", 0.6667, 0.6667, 0.1132], ["N", 0.8333, 1.0, 0.1132], ["N", 0.6667, 0.1667, 0.1132], ["N", 0.8333, 0.5, 0.1132], ["N", 0.0, 0.8333, 0.1132], ["N", 1.0, 0.3333, 0.1132], ["Ga", 0.1667, 0.6667, 0.1512], ["Ga", 0.3333, 1.0, 0.1512], ["Ga", 0.1667, 0.1667, 0.1512], ["Ga", 0.3333, 0.5, 0.1512], ["Ga", 0.5, 0.8333, 0.1512], ["Ga", 0.5, 0.3333, 0.1512], ["Ga", 0.6667, 0.6667, 0.1512], ["Ga", 0.8333, 1.0, 0.1512], ["Ga", 0.6667, 0.1667, 0.1512], ["Ga", 0.8333, 0.5, 0.1512], ["Ga", 0.0, 0.8333, 0.1512], ["Ga", 1.0, 0.3333, 0.1512], ["N", 0.0, 0.5, 0.1636], ["N", 0.1667, 0.8333, 0.1636], ["N", 0.0, 0.0, 0.1636], ["N", 0.1667, 0.3333, 0.1636], ["N", 0.3333, 0.6667, 0.1636], ["N", 0.3333, 0.1667, 0.1636], ["N", 0.5, 0.5, 0.1636], ["N", 0.6667, 0.8333, 0.1636], ["N", 0.5, 0.0, 0.1636], ["N", 0.6667, 0.3333, 0.1636], ["N", 0.8333, 0.6667, 0.1636], ["N", 0.8333, 0.1667, 0.1636], ["Ga", 0.0, 0.5, 0.2016], ["Ga", 0.1667, 0.8333, 0.2016], ["Ga", 0.0, 0.0, 0.2016], ["Ga", 0.1667, 0.3333, 0.2016], ["Ga", 0.3333, 0.6667, 0.2016], ["Ga", 0.3333, 0.1667, 0.2016], ["Ga", 0.5, 0.5, 0.2016], ["Ga", 0.6667, 0.8333, 0.2016], ["Ga", 0.5, 0.0, 0.2016], ["Ga", 0.6667, 0.3333, 0.2016], ["Ga", 0.8333, 0.6667, 0.2016], ["Ga", 0.8333, 0.1667, 0.2016], ["N", 0.1667, 0.6667, 0.214], ["N", 0.3333, 1.0, 0.214], ["N", 0.1667, 0.1667, 0.214], ["N", 0.3333, 0.5, 0.214], ["N", 0.5, 0.8333, 0.214], ["N", 0.5, 0.3333, 0.214], ["N", 0.6667, 0.6667, 0.214], ["N", 0.8333, 1.0, 0.214], ["N", 0.6667, 0.1667, 0.214], ["N", 0.8333, 0.5, 0.214], ["N", 0.0, 0.8333, 0.214], ["N", 1.0, 0.3333, 0.214], ["H", 0.3333, 1.0, 0.2338], ["H", 0.1667, 0.1667, 0.2338], ["H", 0.3333, 0.5, 0.2338], ["H", 0.5, 0.8333, 0.2338], ["H", 0.6667, 0.6667, 0.2338], ["H", 0.6667, 0.1667, 0.2338], ["H", 0.8333, 0.5, 0.2338], ["H", 0.0, 0.8333, 0.2338], ["H", 1.0, 0.3333, 0.2338], ["O", 0.0697, 0.4522, 0.7579], ["O", 0.5367, 0.6845, 0.6268], ["O", 0.3197, 0.7824, 0.6255], ["Ca", 0.29, 0.8011, 0.7107], ["O", 0.0455, 0.6729, 0.7281], ["Sc", 0.3626, 0.5161, 0.7011], ["O", 0.1694, 0.3336, 0.9641], ["O", 0.6738, 0.3362, 0.5797], ["O", 0.4887, 0.9995, 0.9635], ["O", 0.7553, 0.4942, 0.7516], ["Ca", 0.1733, 0.1613, 0.609], ["O", 0.8648, 0.3564, 0.9186], ["O", 0.9774, 0.6666, 0.8595], ["Sc", 0.4952, 0.3548, 0.9498], ["O", 0.1218, 0.7679, 0.6735], ["Ca", 0.0466, 0.3069, 0.6625], ["O", 0.01, 0.4765, 0.6737], ["O", 0.1572, 0.3274, 0.5816], ["O", 0.515, 0.018, 0.5793], ["O", 0.3179, 0.4539, 0.8772], ["O", 0.6832, 0.5167, 0.6256], ["O", 0.6359, 0.4932, 0.9251], ["O", 0.8392, 0.6662, 0.5813], ["Ca", 0.492, 0.6215, 0.8252], ["O", 0.0137, 0.5037, 0.9647], ["O", 0.1524, 0.8209, 0.9643], ["O", 0.6891, 0.8342, 0.5796], ["Sc", 0.9162, 0.508, 0.8858], ["Ca", 0.3387, 0.5023, 0.6082], ["Sc", 0.1267, 0.3717, 0.8888], ["Ca", 0.0611, 0.4715, 0.7155], ["Sc", 0.9967, 0.3259, 0.6025], ["O", 0.9941, 0.9847, 0.5834], ["Sc", 0.8506, 0.9735, 0.6683], ["O", 0.5953, 0.659, 0.8684], ["Ca", 0.1347, 0.6312, 0.8371], ["O", 0.3188, 0.653, 0.5783], ["O", 0.8293, 0.8104, 0.9182], ["Sc", 0.4812, 0.8117, 0.655], ["Sc", 0.4312, 0.6657, 0.8803], ["O", 0.1584, 0.8231, 0.5812], ["Sc", 0.5036, 0.3326, 0.6001], ["O", 0.1692, 0.9998, 0.9237], ["O", 0.4013, 0.5603, 0.7857], ["Sc", 0.6631, 0.6593, 0.6593], ["Sc", 0.9938, 0.8311, 0.9388], ["Ca", 0.3413, 0.9941, 0.6061], ["Ca", 0.6716, 0.1721, 0.9363], ["Ca", 0.8344, 0.0062, 0.9335], ["O", 0.3237, 0.8329, 0.924], ["Sc", 0.3089, 0.9768, 0.9448], ["O", 0.8301, 0.3355, 0.6221], ["O", 0.6416, 0.3313, 0.6782], ["O", 0.6504, 0.8204, 0.6733], ["Ca", 0.1808, 0.1471, 0.7076], ["O", 0.7278, 0.4664, 0.8736], ["O", 0.3241, 0.6615, 0.9639], ["Ca", 0.8375, 0.4986, 0.6591], ["O", 0.0325, 0.4419, 0.8669], ["O", 0.8327, 0.8351, 0.6275], ["O", 0.171, 0.501, 0.9207], ["Ca", 0.5171, 0.4383, 0.8861], ["O", 0.6582, 0.8319, 0.9631], ["O", 0.6454, 0.3198, 0.965], ["Ca", 0.8258, 0.5, 0.9445], ["O", 0.6597, 0.0035, 0.625], ["O", 0.3069, 0.6231, 0.7266], ["O", 0.9974, 0.664, 0.9193], ["Ca", 0.647, 0.4696, 0.7123], ["Sc", 0.1644, 0.657, 0.5986], ["Sc", 0.6644, 0.6762, 0.9406], ["O", 0.1634, 0.9697, 0.6301], ["O", 0.3612, 0.7003, 0.8488], ["Sc", 0.0057, 0.8296, 0.6093], ["O", 0.8296, 0.6859, 0.9644], ["Sc", 0.4781, 0.3205, 0.6576], ["O", 0.64, 0.5556, 0.8123], ["O", 0.4376, 0.9534, 0.6725], ["O", 0.8445, 0.1366, 0.6769], ["Sc", 0.2637, 0.9783, 0.6687], ["O", 0.0017, 0.6477, 0.6228], ["O", 0.3463, 0.3365, 0.925], ["O", 0.994, 0.4903, 0.5792], ["O", 0.0064, 0.0036, 0.9622], ["O", 0.5248, 0.1945, 0.6259], ["O", 0.84, 0.1768, 0.9629], ["Sc", 0.9977, 0.3362, 0.9426], ["Sc", 0.2784, 0.5013, 0.757], ["Sc", 0.6743, 0.6695, 0.6018], ["O", 0.4876, 0.6644, 0.9218], ["Sc", 0.4982, 0.8409, 0.9405], ["O", 0.0361, 0.2075, 0.9172], ["Ca", 0.5032, 0.8296, 0.5971], ["O", 0.3448, 0.1727, 0.5807], ["O", 0.9807, 0.9619, 0.6921], ["Sc", 0.1596, 0.6631, 0.9388], ["Sc", 0.8337, 0.9984, 0.605], ["O", 0.4955, 0.5155, 0.9667], ["O", 0.5079, 0.4979, 0.6775], ["Sc", 0.1593, 0.6338, 0.6542], ["O", 0.9839, 0.5905, 0.8007], ["Ca", 0.6557, 0.1461, 0.6647], ["Ca", 0.5782, 0.5127, 0.7725], ["Sc", 0.9555, 0.5541, 0.7636], ["Sc", 0.6678, 0.1673, 0.6036], ["O", 0.3116, 0.1763, 0.6733], ["Ca", 0.8164, 0.7155, 0.8778], ["O", 0.1407, 0.4877, 0.6244], ["O", 0.2139, 0.9589, 0.7076], ["Sc", 0.836, 0.4976, 0.6011], ["O", 0.3325, 0.1619, 0.9643], ["O", 0.421, 0.4512, 0.7343], ["O", 0.175, 0.3516, 0.699], ["O", 0.3734, 0.3392, 0.6255], ["O", 0.831, 0.159, 0.581], ["O", 0.8062, 0.6527, 0.6838], ["Ca", 0.8043, 0.5299, 0.8283], ["O", 0.5167, 0.5076, 0.5803], ["Sc", 0.0065, 0.7887, 0.7016], ["Sc", 0.1694, 0.1674, 0.9394], ["Sc", 0.3309, 0.5039, 0.942], ["O", 0.3276, 0.6531, 0.6739], ["O", 0.6379, 0.9813, 0.9185], ["O", 0.9823, 0.1616, 0.6257]]}, "definitions": "The barrier for holes is the channel's valence edge less the insulator's, and that for electrons is the insulator's conduction edge less the channel's. By our own rule, the glass's valence edge passes over one filled level for every 20 anions, which in oxides usually puts it 0.2 to 0.7 eV under the highest, and with nitrogen can put it further. Its conduction edge passes over up to as many empty levels that are spread over fewer than ten atoms.", "run_times": ["r²SCAN and HSE06 on the channel's crystal (4 atoms): 11 s on 16 vCPUs (Intel Xeon).", "melt, quench and vibrations of the glass with PET-MAD, 6 runs (108 atoms): 1,747 to 2,456 s each on 4 vCPUs (AMD EPYC).", "r²SCAN relaxation of the glass in the DFT code, 6 runs (108 atoms): 150 to 743 s each on 16 vCPUs (AMD EPYC, Intel Xeon).", "levels of the glass in the DFT code, once with HSE06 and twice with dielectric-dependent PBE0, 6 runs (108 atoms): 341 to 473 s each on 16 vCPUs (AMD EPYC, Intel Xeon).", "melt and quench of the insulator on the channel with PET-MAD, 10 runs (292 atoms): 1,396 to 2,724 s each on 16 vCPUs (AMD EPYC).", "r²SCAN relaxation of the stack in the DFT code, 10 runs (382 atoms): 433 to 1,124 s each on 16 vCPUs (Intel Xeon)."]}